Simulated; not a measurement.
{"material": "amorphous SiO₂/largely crystalline HfO₂ with an oxide layer of 75% P and 25% Dy", "family": "dipole layers between amorphous silica and largely crystalline hafnia", "design": {"dopant": "Dy", "codopant": "P", "share": 75}, "added_cations_1e14_per_cm2": {"Dy": 1.81, "P": 5.44}, "method": "Learned potentials made this structure. NEP89 quenched the two films, and PET-MAD relaxed them, and then, with every mass set to 25 u, melted the middle of the stack at 5000 K, held it at 3200 K for 4.5 ps, cooled it to 1400 K in 9 ps and then to 100 K, and relaxed it. r²SCAN in our DFT code at 500 eV (PAW, Γ point, dipole correction) then relaxed it for up to 12 steps, towards 0.12 eV/Å. Atoms tagged 0 stayed where the potentials put them, and those tagged 2 moved as one body. The undoped stacks' and crystalline oxides' values were calculated beforehand in our DFT code, with the same PAW files. A threshold shift is the vacuum step of a blank, which is the same stack with a layer of HfO₂, less this stack's. The learned potential is poor for open 4f shells, so it melted Y in place of Dy, and only the DFT relaxation tells the two apart. There Dy is trivalent, with its 4f electrons held in the core, so their levels are left out of the gap. In trials with P alone, no chain of bonds joined the silica to the hafnia in 3 of 16 cells. The shift of such a cell is that of two separate faces with the oxide between them, and not of a bonded gate stack.", "check_against_measurements": "This method missed its check: for six elements, differences between mean shifts were 0.32 V off, where 0.25 was allowed and predicting no change gives 0.44. That supports a large change's direction, and not its size. The other quantities are unchecked. Measured with Dy alone, in other stacks: about −0.25 V from a 1 nm cap, of which an unknown share reached the interface (Van Elshocht et al., Journal of Vacuum Science and Technology B 27, 209, 2009). No measured shift was compared for P.", "limits": "There is no silicon channel, gate metal or fixed charge, and the layer was put at the interface by hand. The potentials have no explicit long-range electrostatics. PET-MAD's energies favour large dipoles more than r²SCAN's do, so it probably exaggerates differences between layers. The slab's free faces can set its gap. The melt's height is fixed by an assumed volume for each oxide, which the added thickness mostly repeats.", "note": "This is one small glass. Its step scatters from glass to glass by 0.6 to 1.2 V, depending on the layer, so only the mean of many is a prediction. A state's shares are as our DFT code divides it among the atoms, and another division would give other shares.", "caution": "Some of these results are doubtful; see the notes after them.", "zero_of_the_shifts": "The blank only adds HfO₂ to HfO₂, which should shift nothing, yet its vacuum step lies 0.26 ± 0.05 V from that of the stack with no layer, for an unknown cause. So the zero of these shifts is unsure by about that much, and those from the blank were mostly more negative than the measured ones.", "threshold_shift_of_all_cells_V": {"mean": -0.463, "standard_error": 0.103, "cells": 126, "mean_from_the_stack_with_no_layer": -0.189}, "r2SCAN": {"vacuum_step_hafnia_less_silica_eV": -2.753, "slab_gap_eV": 3.061, "highest_filled_state_shares": {"O": 0.94, "Si": 0.03, "Hf": 0.02, "P": 0.0, "Dy": 0.01}, "lowest_empty_state_shares": {"O": 0.4, "Si": 0.0, "Hf": 0.6, "P": 0.0, "Dy": 0.0}, "threshold_shift_V": 1.414, "largest_force_left_eV_per_angstrom": 0.105, "dopants": {"Dy": {"effective_coordination_number": 5.3, "oxygen_bond_angstrom": 2.26, "share_of_its_oxygens_on_Si": 0.18, "share_of_its_oxygens_on_Hf": 0.27}, "P": {"effective_coordination_number": 3.89, "oxygen_bond_angstrom": 1.539, "share_of_its_oxygens_on_Si": 0.05, "share_of_its_oxygens_on_Hf": 0.59}}, "Si_O_Si_bridges": 46, "oxygens_on_one_Si": 4, "O_O_bonds": 0}, "structure_from_the_learned_potentials": {"cell_angstrom": [10.5, 10.5, 30.0], "elements": "O Si O O O O Si O O O Si O O O Si O O Si O Si O Si O O O Si O Si Si O Si Si O O O O Si O O O O O Si O O O O O Si Si Si Si O O O O O O O O Si O O Si Si Si O O Si O Si O Hf O O O Hf Hf Hf O O O Hf Hf O O O Hf Hf O O Hf O O O O Hf O O Hf Hf Hf O O O O O O Hf O Hf O O O O O Hf O Hf Hf O Hf O Hf O O O O O O Hf O Hf O O O O O Hf Hf O O O O O P O P O O O O Dy O O O P O O O O Dy O O P O O P O P", "tags": "10101111011001011011101010001011110111000010000100101010010000010110110022222221112212211212111112211222112221112121212121212121221122121211121111111111111111111111111111", "positions_angstrom": [[6.565, 1.236, 15.714], [9.276, 6.598, 8.785], [1.379, 10.381, 10.497], [2.996, 5.014, 5.068], [7.76, 10.171, 13.83], [8.44, 8.508, 11.847], [9.976, 5.244, 12.37], [9.825, 0.213, 12.208], [1.563, 6.036, 6.799], [8.472, 6.394, 10.152], [0.803, 0.773, 11.772], [9.256, 2.443, 7.352], [2.486, 1.594, 8.792], [3.408, 2.824, 16.764], [8.118, 1.306, 7.241], [7.443, 0.183, 11.1], [4.209, 5.34, 12.187], [5.619, 5.34, 8.339], [3.719, 0.56, 11.112], [2.786, 0.329, 9.822], [8.225, 2.666, 10.861], [3.418, 9.474, 7.322], [4.035, 2.799, 12.497], [8.483, 7.932, 8.266], [5.405, 0.738, 13.196], [4.455, 5.193, 5.77], [5.246, 6.572, 5.408], [1.819, 4.564, 6.135], [6.704, 1.027, 14.138], [4.248, 5.209, 7.428], [4.731, 1.505, 11.902], [0.929, 3.615, 10.277], [2.109, 4.2, 13.44], [0.007, 4.832, 10.893], [0.328, 7.123, 8.731], [6.322, 6.889, 11.643], [8.393, 10.046, 12.221], [2.447, 4.017, 10.718], [0.644, 3.569, 8.639], [4.739, 2.2, 7.485], [10.146, 8.079, 6.357], [4.772, 8.794, 6.746], [7.924, 7.037, 11.53], [6.522, 4.073, 7.82], [7.016, 1.912, 6.207], [3.622, 9.763, 8.924], [6.17, 6.789, 7.866], [5.74, 2.002, 10.719], [5.922, 2.996, 6.728], [5.887, 7.631, 6.493], [7.209, 1.547, 10.248], [8.675, 8.676, 6.841], [1.664, 0.69, 13.103], [8.685, 10.321, 6.89], [0.595, 2.238, 11.062], [0.257, 4.085, 6.032], [2.465, 3.141, 6.656], [0.528, 6.345, 12.955], [2.119, 8.528, 7.175], [7.323, 1.287, 8.656], [10.026, 3.853, 7.485], [3.101, 0.407, 6.589], [5.366, 3.873, 5.468], [5.649, 5.408, 11.493], [0.922, 7.451, 7.238], [7.951, 3.323, 12.346], [6.705, 4.348, 12.136], [9.201, 5.213, 7.886], [3.119, 4.111, 12.223], [5.432, 5.184, 9.904], [3.167, 1.871, 7.337], [7.318, 8.254, 6.003], [9.649, 2.463, 23.403], [8.294, 9.467, 24.863], [3.043, 5.963, 24.873], [8.293, 5.963, 24.865], [9.661, 5.962, 23.396], [6.992, 4.211, 24.502], [9.661, 9.464, 23.394], [8.642, 2.317, 17.374], [3.29, 0.284, 16.547], [3.439, 0.16, 20.009], [1.747, 7.713, 24.503], [6.998, 7.714, 24.494], [9.542, 6.036, 21.314], [8.235, 0.727, 22.913], [5.844, 2.465, 24.931], [6.732, 2.25, 17.527], [6.433, 7.803, 21.047], [2.985, 4.206, 22.922], [3.337, 4.069, 20.016], [1.739, 0.715, 24.51], [1.297, 8.367, 16.753], [4.706, 8.985, 21.21], [9.701, 7.815, 14.628], [4.528, 6.29, 21.251], [3.108, 7.769, 20.712], [0.591, 2.463, 24.932], [5.514, 4.211, 23.118], [5.292, 0.633, 20.321], [1.825, 4.219, 21.088], [4.409, 5.964, 23.4], [0.265, 4.211, 23.12], [5.853, 5.968, 24.923], [1.572, 8.26, 14.122], [9.009, 2.527, 21.193], [2.998, 7.716, 22.919], [5.513, 0.717, 23.118], [4.397, 2.465, 23.41], [10.228, 0.699, 19.344], [1.601, 0.637, 20.334], [6.944, 5.757, 20.912], [5.854, 9.462, 24.924], [9.532, 9.43, 21.309], [5.524, 7.715, 23.106], [9.889, 10.365, 16.299], [6.992, 0.716, 24.502], [7.063, 0.991, 19.222], [4.408, 9.465, 23.402], [8.613, 9.063, 15.691], [3.035, 2.466, 24.891], [0.046, 7.739, 20.877], [8.236, 4.204, 22.914], [8.47, 4.416, 20.482], [0.602, 5.967, 24.927], [1.646, 6.372, 21.023], [3.043, 9.466, 24.874], [5.064, 2.406, 21.226], [0.265, 0.718, 23.119], [2.984, 0.727, 22.924], [5.28, 4.426, 20.358], [1.609, 9.107, 21.032], [1.74, 4.21, 24.509], [8.286, 2.465, 24.882], [1.448, 2.304, 21.311], [0.276, 7.714, 23.11], [8.432, 7.624, 17.194], [8.249, 7.716, 22.909], [8.561, 0.638, 20.588], [10.46, 1.607, 17.332], [6.162, 6.556, 16.772], [0.601, 9.461, 24.926], [5.006, 5.411, 18.602], [1.025, 1.888, 15.728], [2.652, 7.69, 18.746], [0.612, 7.121, 14.33], [8.622, 6.103, 12.608], [3.363, 1.491, 17.461], [0.127, 8.033, 18.932], [9.373, 3.844, 12.965], [3.978, 5.384, 16.259], [9.049, 5.26, 18.546], [1.664, 10.319, 15.057], [1.028, 6.008, 17.977], [4.73, 1.461, 18.302], [0.881, 6.043, 15.348], [10.494, 4.858, 18.324], [0.341, 3.826, 17.269], [0.289, 4.216, 19.712], [6.637, 9.001, 16.582], [7.503, 2.224, 13.428], [2.029, 4.085, 15.553], [6.905, 3.603, 19.46], [6.538, 7.867, 18.94], [5.205, 5.272, 17.098], [2.019, 1.462, 18.362], [6.962, 9.772, 20.988], [6.917, 7.76, 17.453], [6.088, 4.047, 16.81], [1.298, 7.618, 18.012]]}, "structure_after_r2SCAN": {"cell_angstrom": [10.5, 10.5, 30.0], "elements": "O Si O O O O Si O O O Si O O O Si O O Si O Si O Si O O O Si O Si Si O Si Si O O O O Si O O O O O Si O O O O O Si Si Si Si O O O O O O O O Si O O Si Si Si O O Si O Si O Hf O O O Hf Hf Hf O O O Hf Hf O O O Hf Hf O O Hf O O O O Hf O O Hf Hf Hf O O O O O O Hf O Hf O O O O O Hf O Hf Hf O Hf O Hf O O O O O O Hf O Hf O O O O O Hf Hf O O O O O P O P O O O O Dy O O O P O O O O Dy O O P O O P O P", "tags": "10101111011001011011101010001011110111000010000100101010010000010110110022222221112212211212111112211222112221112121212121212121221122121211121111111111111111111111111111", "positions_angstrom": [[6.546, 1.309, 15.57], [9.276, 6.598, 8.785], [1.357, 10.382, 10.433], [2.996, 5.014, 5.068], [7.761, 10.207, 13.713], [8.432, 8.557, 11.711], [10.039, 5.319, 12.283], [9.83, 0.24, 12.137], [1.563, 6.036, 6.799], [8.445, 6.374, 10.136], [0.798, 0.802, 11.681], [9.256, 2.443, 7.352], [2.486, 1.594, 8.792], [3.479, 2.944, 16.468], [8.118, 1.306, 7.241], [7.416, 0.268, 11.066], [4.204, 5.371, 12.142], [5.619, 5.34, 8.339], [3.713, 0.59, 11.08], [2.781, 0.328, 9.799], [8.217, 2.754, 10.803], [3.418, 9.474, 7.322], [3.99, 2.844, 12.462], [8.483, 7.932, 8.266], [5.417, 0.811, 13.101], [4.455, 5.193, 5.77], [5.246, 6.572, 5.408], [1.819, 4.564, 6.135], [6.725, 1.077, 14.006], [4.248, 5.209, 7.428], [4.707, 1.573, 11.831], [0.945, 3.64, 10.236], [1.983, 4.273, 13.198], [0.025, 4.87, 10.808], [0.328, 7.123, 8.731], [6.337, 6.923, 11.683], [8.397, 10.084, 12.109], [2.488, 4.033, 10.582], [0.644, 3.569, 8.639], [4.739, 2.2, 7.485], [10.146, 8.079, 6.357], [4.772, 8.794, 6.746], [7.934, 7.061, 11.503], [6.522, 4.073, 7.82], [7.016, 1.912, 6.207], [3.622, 9.763, 8.924], [6.17, 6.789, 7.866], [5.718, 2.095, 10.667], [5.922, 2.996, 6.728], [5.887, 7.631, 6.493], [7.191, 1.632, 10.218], [8.675, 8.676, 6.841], [1.696, 0.73, 12.979], [8.685, 10.321, 6.89], [0.591, 2.275, 11.02], [0.257, 4.085, 6.032], [2.465, 3.141, 6.656], [0.608, 6.506, 12.674], [2.119, 8.528, 7.175], [7.323, 1.287, 8.656], [10.026, 3.853, 7.485], [3.101, 0.407, 6.589], [5.366, 3.873, 5.468], [5.67, 5.446, 11.497], [0.922, 7.451, 7.238], [7.997, 3.399, 12.299], [6.721, 4.398, 12.169], [9.201, 5.213, 7.886], [3.109, 4.156, 12.091], [5.481, 5.21, 9.911], [3.167, 1.871, 7.337], [7.318, 8.254, 6.003], [9.617, 2.619, 23.025], [8.262, 9.622, 24.486], [3.012, 6.118, 24.496], [8.262, 6.118, 24.487], [9.63, 6.117, 23.019], [6.961, 4.366, 24.125], [9.63, 9.62, 23.017], [8.649, 2.485, 17.127], [3.329, 0.387, 16.365], [3.424, 0.288, 19.681], [1.715, 7.868, 24.126], [6.967, 7.869, 24.117], [9.525, 6.189, 20.939], [8.204, 0.882, 22.535], [5.812, 2.62, 24.554], [6.745, 2.432, 17.254], [6.429, 7.939, 20.69], [2.954, 4.361, 22.544], [3.287, 4.236, 19.648], [1.708, 0.87, 24.133], [1.284, 8.506, 16.41], [4.7, 9.14, 20.854], [9.9, 8.043, 14.348], [4.511, 6.456, 20.876], [3.098, 7.939, 20.334], [0.56, 2.619, 24.555], [5.483, 4.366, 22.741], [5.274, 0.776, 20.008], [1.78, 4.386, 20.714], [4.378, 6.119, 23.023], [0.234, 4.366, 22.742], [5.822, 6.124, 24.545], [1.801, 8.342, 13.835], [8.99, 2.682, 20.835], [2.966, 7.871, 22.541], [5.482, 0.873, 22.741], [4.366, 2.62, 23.032], [10.242, 0.842, 19.042], [1.607, 0.803, 20.031], [6.916, 5.884, 20.577], [5.823, 9.617, 24.547], [9.521, 9.568, 20.948], [5.493, 7.87, 22.729], [9.899, 10.499, 16.082], [6.961, 0.871, 24.124], [7.051, 1.143, 18.93], [4.377, 9.62, 23.025], [8.706, 9.155, 15.425], [3.004, 2.622, 24.514], [0.032, 7.891, 20.508], [8.205, 4.36, 22.537], [8.436, 4.564, 20.116], [0.571, 6.122, 24.55], [1.635, 6.538, 20.661], [3.011, 9.622, 24.497], [5.012, 2.572, 20.879], [0.234, 0.873, 22.742], [2.953, 0.882, 22.546], [5.232, 4.586, 19.978], [1.592, 9.246, 20.679], [1.709, 4.366, 24.132], [8.254, 2.62, 24.504], [1.43, 2.479, 20.995], [0.245, 7.869, 22.732], [8.433, 7.657, 16.851], [8.217, 7.871, 22.532], [8.555, 0.784, 20.237], [10.466, 1.754, 17.044], [6.114, 6.719, 16.392], [0.57, 9.616, 24.548], [4.98, 5.537, 18.217], [1.088, 1.986, 15.494], [2.633, 7.818, 18.382], [0.775, 7.269, 14.035], [8.694, 6.19, 12.597], [3.384, 1.642, 17.208], [0.11, 8.205, 18.567], [9.422, 3.929, 12.904], [3.976, 5.492, 15.87], [9.003, 5.396, 18.176], [1.724, 10.369, 14.886], [0.984, 6.153, 17.649], [4.734, 1.644, 18.075], [0.977, 6.177, 15.056], [10.445, 4.999, 17.955], [0.304, 3.982, 16.898], [0.252, 4.348, 19.335], [6.697, 9.141, 16.285], [7.592, 2.253, 13.355], [2.04, 4.175, 15.298], [6.868, 3.752, 19.119], [6.557, 7.947, 18.595], [5.203, 5.407, 16.71], [2.03, 1.669, 18.097], [6.972, 9.878, 20.643], [6.924, 7.866, 17.102], [6.116, 4.206, 16.439], [1.276, 7.749, 17.664]]}, "notes_on_the_results": {"known_limit": "Where our DFT code holds a lanthanide's 4f shell in the core, it uses pslibrary's PAW files with an added f projector. That projector was set by agreement with VASP, so a repeat in VASP isn't wholly independent. "}, "run_times": ["melt and quench of 2 cells with the learned potential PET-MAD, 64 runs (170 atoms): 3,767 to 6,128 s each on 4 vCPUs (AMD EPYC).", "r²SCAN relaxation in our DFT code, 128 runs (170 atoms): 126 to 942 s each on 16 vCPUs (AMD EPYC, Intel Xeon).", "HSE06 single point in our DFT code, 4 runs (170 atoms): 458 to 932 s each on 16 vCPUs (AMD EPYC, Intel Xeon)."]}